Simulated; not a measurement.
{"property": "formation energy and charge levels of a defect in a 2D semiconductor or insulator", "host": "monolayer InSe (GaSe type)", "formula": "InSe", "defect": "an adatom of Co", "symbol": "Co_ad", "series": ["Adatoms on monolayer InSe, with what is put in changing", "Monolayers with Co as an adatom, with the host changing"], "method": "Plane-wave PAW DFT in our DFT code, on a free-standing monolayer that repeats only in its plane, with no symmetry and no vibrations. r²SCAN+rVV10 made 100 rough relaxations in a cell of 36 sites at one k-point, from different sites, remade bonds, random moves and net spins, and from the lowest neutral shapes among 120 relaxations in a learned potential. The search had no starts from the learned potential PET-MAD. In 3,051 other cases its starts gave a neutral form over 0.1 eV (4% of a typical gap) below the other first starts' in 1.0%, and such a form of another defect in 2.4%. That test covered only neutral states. r²SCAN+rVV10 relaxed the lowest few at each charge in the main cell of 144 sites at Γ, and HSE06, which has no dispersion here, relaxed the lowest few of those, and each charge's shape at the next. r²SCAN+rVV10 also tried HSE06's lowest. rev-vdW-DF2 relaxed only r²SCAN+rVV10's lowest, or failing that HSE06's. Each of these three functionals has its own lattice, which is held. Forces were brought under 0.025 eV/Å. The charges from −2 to +2 were tried. The screened hybrid is a single point on HSE06's structure. It is r²SCAN with a share of exact exchange that follows the sheet's calculated screening, from 14% at short range to 100% at long range. Spin–orbit coupling is only in the values that name it, which are single points with any moment along the normal. Each listed charge's lowest state in the main cell was tested by our DFT code's search for lower electronic states. A charged cell is corrected to a lone defect by our own form of the dielectric-slab correction (after Komsa and others, Phys. Rev. X 4, 031044), with r²SCAN+rVV10's static polarisabilities and the far atoms' potentials.", "lab_check_and_known_error": "This kind missed its lab check for levels, sites and ionisation energies, and passed it for the type of doping. The levels were measured by tunnelling in Mo and W dichalcogenides on substrates, while these sheets are free, and are themselves uncertain by 0.1 to 0.35 eV. With spin–orbit shifts added, HSE06's one-electron levels missed 21 measured depths by 0.30 eV on average (14% of the gap, against a mark of 10%), mostly by being shallower, and ordered 87% of clearly different pairs rightly. Its charge transition levels missed 12 by 0.29 eV (15%), the screened hybrid's by 0.27 (14%), and both ordered only 55% rightly. HSE06 had the measured type of doping in 24 of 26 cases, and the site, shape or spin in 10 of 14, some of them measured on thicker crystals, and two hosts' ionisation energies missed by 3% on average. Before doubtful measurements were set aside those were 25 of 29, 10 of 15 and, for three hosts, 6%. No formation energy was checked against a measurement. In r²SCAN+rVV10, and mostly in Mo and W dichalcogenides, a cell about twice as large moved formation energies and levels by 0.02 eV on average (under 1% of the mean energy or gap), though a shallow carrier's can move by 0.2. In that functional VASP repeated 49 formation energies to 0.02 eV on average (0.7% of their mean size), and 99 levels to under 0.01 eV (0.3% of the gap). In 59 cases from across this kind, a search with three times the starts found an HSE06 state that was over 0.1 eV lower (4% of a typical gap) at 10 of 195 charges, by up to 0.85 eV, though at none in a Mo or W dichalcogenide.", "definitions": "A defect counts as named while its guests stay near their sites and no other atom leaves its own by most of a bond. Other defects of the same atoms, such as swaps, weren't searched in full. Charge transition levels are thermodynamic, between the lowest shapes and spins found at each charge, and include the weakly screened energy of charging a sheet in vacuum. Of the band gaps, only the screened hybrid's and G₀W₀'s have that energy too, so a level just beyond another method's edge (a negative depth) can be inside a free sheet's gap. The screened hybrid's depths can be a few tenths of an eV too large, as its gap is mostly wider than G₀W₀'s and lacks spin–orbit coupling. A substrate or a dielectric would narrow the gap, and make donors and acceptors shallower. A carrier spreads over the cell if its mean weight on the outer half of the atoms is over 60% of that on all. A charge that is only such a carrier isn't counted, and a method that doesn't hold a charge has no value for its levels. A defect that is positive at mid-gap acts as a donor, and one that is negative as an acceptor, while a neutral one may still be a deep trap. There two charges are given where a level lies within 0.1 eV, and a neutral defect's spread carrier counts as given up. The screening length is 2π times the in-plane polarisability. One-electron levels are Kohn–Sham eigenvalues above that method's valence band, aligned by the far atoms with no charge correction. They're among the ten bands on either side of the last filled one, less those that spread over the cell. Without spin or spin–orbit coupling each holds two electrons. HSE06's solid reservoirs have r²SCAN+rVV10's cells, which are scaled to its own minimum unless they hold layers, chains or molecules. In a limit that is rich in one of the host's elements, the monolayer sets the other's, and no further compound is considered. A method in which the monolayer is unstable against its elements has no such limits. Heights count from the bent sheet, and nearest atoms are in Å from the defect's middle, with z along the normal. Moments are Hirshfeld's. A small v is a vacancy.", "notes": ["The functionals differ over magnetic metals, and HSE06 suits them least, so formation energies from metallic Co are less sure, though the levels don't rest on that. In HSE06, r²SCAN+rVV10 and rev-vdW-DF2 that metal has 2.0, 1.7 and 1.6 μB, and a cohesion of 3.2, 4.9 and 5.2 eV an atom.", "In HSE06 neutral Co_ad is metastable, since a separate search found the same atom 0.46 eV lower inside the layer. No barrier between them was calculated.", "Co_ad(+1) is counted, in r²SCAN+rVV10 and the runs that start from it, with another shape. There: One Co lies 0.09 Å beyond the sheet's outer plane of atoms, in a hollow, with 3 Se at 2.39 Å and 3 In at 2.77 Å.", "Co_ad(0) is counted, in r²SCAN+rVV10 and the runs that start from it, with another shape. There: One Co lies 2.59 Å from the sheet's middle plane, in a hollow, with 3 Se at 2.35 (×2) and 2.51 Å and 3 In at 2.50, 2.67 and 2.71 Å.", "Co_ad(0) has opposed moments in HSE06, which favours them, so it may be a broken-symmetry stand-in for the true spin state. Its largest moment is 2.0 μB there, and 1.3 in r²SCAN+rVV10.", "At the charge -2, HSE06 didn't hold a further electron at the defect.", "In the screened hybrid the charge +2 isn't listed as stable, since it's the lowest only at Fermi levels where the perfect sheet itself traps carriers, or within 0.05 eV of those.", "In HSE06 the charge -1 is stable over less than 0.15 eV, which is within the method's error."], "host_values": {"lattice_constants_Å": {"HSE06": [4.039], "r²SCAN+rVV10": [4.007], "rev-vdW-DF2": [4.049]}, "bonds_in_HSE06_Å": {"In–Se": [2.65], "In–In": [2.8]}, "band_gap_eV": {"HSE06": 2.27, "screened hybrid": 3.18, "r²SCAN+rVV10": 2.07, "rev-vdW-DF2": 1.46, "r²SCAN+rVV10 with spin–orbit coupling": 2.05, "G₀W₀ from r²SCAN, on HSE06's structure": 3.02}, "valence_band_from_the_vacuum_eV": {"HSE06": -6.43, "screened hybrid": -6.95, "r²SCAN+rVV10": -6.27, "rev-vdW-DF2": -6.16, "r²SCAN+rVV10 with spin–orbit coupling": -6.24}, "static_screening_length_in_r²SCAN+rVV10_Å": 40.1, "carriers_trapped_by_the_perfect_sheet": {"about": "In the same cells and methods, the sheet with no defect was searched for a pair of holes or of electrons that traps itself, from joined atoms and broken bonds, and in HSE06 for a single carrier, from a few distortions. A positive depth means that they are lower trapped than in the band, and a negative one that the state is metastable. No barrier to trapping was calculated, and none of this was checked against a measurement.", "states": [{"carriers": "a hole", "structure_in_HSE06": "No bond is made or broken. The largest moment is 0.09 μB, on Se.", "transition": "(+1/0)", "above_the_valence_band_eV": {"HSE06": -0.24, "screened hybrid": 0.2}}, {"carriers": "two holes", "structure_in_HSE06": "One In lies 1.09 Å outwards from a site of In, with 3 Se at 2.52 Å. One In lies 1.09 Å outwards from a site of In, with 3 Se at 2.52 Å. Those two sites are 2.80 Å apart, one above the other.", "transition": "(+2/0)", "above_the_valence_band_eV": {"HSE06": -0.41, "screened hybrid": -0.05, "r²SCAN+rVV10": -0.74}}]}, "formation_energy_eV_per_formula_unit": {"HSE06": -1.29, "r²SCAN+rVV10": -1.2, "rev-vdW-DF2": -0.89}}, "formation_energy_when_neutral_eV": {"caution": "Some of these results are doubtful; see the notes after them.", "from hcp Co": {"HSE06": 2.01, "r²SCAN+rVV10": 2.5, "rev-vdW-DF2": 2.36}, "notes_on_the_results": {"caution": ["In HSE06 the neutral adatom has moved one of the sheet's atoms 1.2 Å off its site, so this isn't a plain adatom's value. At the charge 0, r²SCAN+rVV10 has another shape or spin than HSE06, and rev-vdW-DF2 starts from that."]}}, "energy_released_as_the_free_neutral_atom_joins_the_sheet_eV": {"HSE06": 1.23, "r²SCAN+rVV10": 2.39, "rev-vdW-DF2": 2.81}, "charge_with_the_Fermi_level_at_mid_gap": {"HSE06": "+1", "screened hybrid": "+1", "r²SCAN+rVV10": "+1", "rev-vdW-DF2": "0"}, "charges_stable_within_the_gap": {"HSE06": [1, 0, -1], "screened hybrid": [1, 0, -1]}, "charge_transition_levels": [{"transition": "(+2/+1)", "from_the_vacuum_eV": {"HSE06": -6.75, "screened hybrid": -6.87, "r²SCAN+rVV10": -7.02, "rev-vdW-DF2": -7.07, "r²SCAN+rVV10 with spin–orbit coupling": -7.02}, "above_the_valence_band_eV": {"HSE06": -0.31, "screened hybrid": 0.08, "r²SCAN+rVV10": -0.75, "rev-vdW-DF2": -0.92, "r²SCAN+rVV10 with spin–orbit coupling": -0.78}, "below_the_conduction_band_eV": {"HSE06": 2.58, "screened hybrid": 3.1, "r²SCAN+rVV10": 2.82, "rev-vdW-DF2": 2.38, "r²SCAN+rVV10 with spin–orbit coupling": 2.82}, "notes_on_the_results": {"caution": ["In HSE06 and the screened hybrid the perfect sheet's own level for trapped holes is deeper than this one or within 0.2 eV of it, so in this step the defect holds them little better, if at all. At the charge +1, r²SCAN+rVV10 has another shape or spin than HSE06, and rev-vdW-DF2 starts from that."]}}, {"transition": "(+1/0)", "caution": "Some of these results are doubtful; see the notes after them.", "from_the_vacuum_eV": {"HSE06": -4.68, "screened hybrid": -4.79, "r²SCAN+rVV10": -5.04, "rev-vdW-DF2": -5.57, "r²SCAN+rVV10 with spin–orbit coupling": -5.04}, "above_the_valence_band_eV": {"HSE06": 1.76, "screened hybrid": 2.15, "r²SCAN+rVV10": 1.23, "rev-vdW-DF2": 0.59, "r²SCAN+rVV10 with spin–orbit coupling": 1.2}, "below_the_conduction_band_eV": {"HSE06": 0.51, "screened hybrid": 1.02, "r²SCAN+rVV10": 0.84, "rev-vdW-DF2": 0.88, "r²SCAN+rVV10 with spin–orbit coupling": 0.84}, "notes_on_the_results": {"caution": ["In HSE06 the neutral adatom has moved one of the sheet's atoms 1.2 Å off its site, so this level may join two forms. At the charge +1, r²SCAN+rVV10 has another shape or spin than HSE06, and rev-vdW-DF2 starts from that. At the charge 0, r²SCAN+rVV10 has another shape or spin than HSE06, and rev-vdW-DF2 starts from that."]}}, {"transition": "(0/-1)", "caution": "Some of these results are doubtful; see the notes after them.", "from_the_vacuum_eV": {"HSE06": -4.24, "screened hybrid": -4.3, "r²SCAN+rVV10": -3.92, "r²SCAN+rVV10 with spin–orbit coupling": -3.91}, "above_the_valence_band_eV": {"HSE06": 2.19, "screened hybrid": 2.64, "r²SCAN+rVV10": 2.35, "r²SCAN+rVV10 with spin–orbit coupling": 2.33}, "below_the_conduction_band_eV": {"HSE06": 0.08, "screened hybrid": 0.54, "r²SCAN+rVV10": -0.28, "r²SCAN+rVV10 with spin–orbit coupling": -0.28}, "notes_on_the_results": {"caution": ["In HSE06 the neutral adatom has moved one of the sheet's atoms 1.2 Å off its site, so this isn't a plain adatom's value. At the charge 0, r²SCAN+rVV10 has another shape or spin than HSE06, and rev-vdW-DF2 starts from that."]}}], "agreement_of_the_methods": "HSE06, r²SCAN+rVV10 and rev-vdW-DF2 agree on the sign of the formation energy from the elements, and span 0.49 eV, or 20% of the largest. HSE06, screened hybrid, r²SCAN+rVV10 and rev-vdW-DF2 disagree on its charge at mid-gap. From the vacuum, the 4 functionals' (+2/+1) levels span 0.32 eV, or 14% of HSE06's gap. From the vacuum, the 4 functionals' (+1/0) levels span 0.89 eV, or 39% of HSE06's gap. From the vacuum, the 3 functionals' (0/-1) levels span 0.38 eV, or 17% of HSE06's gap.", "states": [{"charge": 2, "method": "HSE06", "net_spin_μB": 3, "structure": "One Co lies 0.93 Å beyond the sheet's outer plane of atoms, in a hollow, with 3 Se at 2.42 Å.", "largest_moments_μB": ["Co 2.64", "Se 0.07", "Se 0.07", "Se 0.07"], "Bader_charges_e": ["Co +0.94"], "one_electron_levels_in_the_gap_eV": {"HSE06": ["1.97: up, empty, 42% on In, 41% on Se, 17% on Co", "1.62 (×2): down, empty, 70% on Co, 17% on Se, 13% on In", "1.80: down, empty, 88% on Co, 9% on Se", "2.10: down, empty, 50% on Se, 43% on In, 6% on Co"], "r²SCAN+rVV10 with spin–orbit coupling": ["0.71: empty", "0.74: empty", "0.90: empty", "1.74: empty", "1.88: empty"]}, "charge_correction_eV": 2.79, "nearest_atoms": ["Co 0.00 0.00 3.46", "Se 1.93 1.12 2.52", "Se 0.00 -2.24 2.53", "Se -1.94 1.12 2.53", "In -0.01 2.46 1.18", "In 2.13 -1.24 1.18", "In -2.14 -1.23 1.18"], "next_states_found": [{"higher_by_eV": {"HSE06": 0.22}, "net_spin_μB": 3, "structure": "One Co lies 1.10 Å beyond the sheet's outer plane of atoms, in line with a site of In along the normal, with 3 Se at 2.44 Å and 1 In at 2.83 Å. The sheet bends by 0.2 Å across the cell."}]}, {"charge": 1, "method": "HSE06", "net_spin_μB": 2, "structure": "One Co lies 0.99 Å beyond the sheet's outer plane of atoms, in line with a site of In along the normal, with 3 Se at 2.47 Å and 1 In at 2.58 Å.", "largest_moments_μB": ["Co 1.94"], "Bader_charges_e": ["Co +0.55"], "one_electron_levels_in_the_gap_eV": {"HSE06": [], "r²SCAN+rVV10 with spin–orbit coupling": ["0.03 (×2): filled", "1.94 (×2): empty"]}, "charge_correction_eV": 0.72, "nearest_atoms": ["Co 0.00 0.00 3.52", "Se 1.96 -1.13 2.53", "Se -0.01 2.27 2.54", "Se -1.97 -1.13 2.55", "In -0.01 0.00 0.94"], "next_states_found": [{"higher_by_eV": {"HSE06": 0.05}, "net_spin_μB": 2, "structure": "One Co lies 0.27 Å beyond the sheet's outer plane of atoms, in a hollow, with 3 Se at 2.42 Å and 3 In at 2.85 (×2) and 2.87 Å."}]}, {"charge": 0, "method": "HSE06", "net_spin_μB": 1, "structure": "One In lies 0.63 Å inwards and 1.03 Å sideways from a site of In, with 1 Co at 2.60 Å, 3 In at 2.78 and 3.29 (×2) Å and 2 Se at 2.87 Å. From it, that site's other neighbours are 1 Se at 4.09 Å. One Co lies 1.70 Å outwards and 0.12 Å sideways from a site of In, with 3 Se at 2.38 and 2.46 (×2) Å and 1 In at 2.60 Å.", "largest_moments_μB": ["Co 1.97", "In -0.30", "In -0.15", "Se -0.09", "In -0.05", "In -0.05"], "Bader_charges_e": ["In +0.39", "Co +0.50"], "one_electron_levels_in_the_gap_eV": {"HSE06": ["2.13: up, empty, 55% on In, 44% on Se", "0.04 (×2): down, filled, 54% on Se, 28% on In, 18% on Co", "1.34: down, filled, 61% on In, 38% on Se"], "r²SCAN+rVV10 with spin–orbit coupling": ["0.01: filled", "0.10: filled", "0.13: filled", "0.35: filled", "0.45: filled", "0.66: filled", "0.98: filled", "1.02: filled"]}, "nearest_atoms": ["In -0.63 0.36 0.74", "Co 0.37 -0.21 3.07", "Se 2.42 -1.40 2.82", "Se 0.26 2.22 2.73", "Se -1.80 -1.33 2.74", "In 0.33 -0.19 -1.81", "In -3.82 -0.12 1.41", "In -1.81 3.37 1.41", "In -3.75 -0.17 -1.41", "In -1.73 3.34 -1.41", "In 4.25 -0.17 1.42", "In 2.27 -3.60 1.42", "In -1.73 -3.63 1.39", "In 2.28 3.31 1.39"], "next_states_found": [{"higher_by_eV": {"HSE06": 0.02}, "net_spin_μB": 1, "structure": "One Co lies 0.03 Å beyond the sheet's outer plane of atoms, in a hollow, with 3 Se at 2.40 (×2) and 2.59 Å and 3 In at 2.51 and 2.83 (×2) Å. Of the host's atoms, these have drawn apart: In–Se from 2.65 to 3.12 Å and In–Se from 2.65 to 3.15 Å."}, {"higher_by_eV": {"HSE06": 0.08}, "net_spin_μB": 3, "structure": "One Co lies 1.00 Å beyond the sheet's outer plane of atoms, in line with a site of In along the normal, with 3 Se at 2.47 Å and 1 In at 2.58 Å."}]}, {"charge": -1, "method": "HSE06", "net_spin_μB": 2, "structure": "One In lies 0.06 Å inwards and 1.17 Å sideways from a site of In, with 2 Se at 2.73 and 2.82 Å, 1 Co at 2.76 Å and 2 In at 2.83 Å. From it, that site's other neighbours are 1 Se at 4.52 Å. One Co lies 1.67 Å outwards and 1.34 Å sideways from a site of In, with 2 Se at 2.27 and 2.29 Å and 1 In at 2.76 Å. Of the host's atoms, these have drawn apart: In–Se from 2.65 to 3.71 Å. The sheet bends by 0.3 Å across the cell.", "largest_moments_μB": ["Co 2.00"], "Bader_charges_e": ["In +0.45", "Co +0.41"], "one_electron_levels_in_the_gap_eV": {"HSE06": ["0.03: up, filled, 65% on Se, 34% on In", "0.09: up, filled, 65% on Se, 34% on In", "1.16: up, filled, 56% on In, 41% on Se", "0.02: down, filled, 64% on Se, 32% on In", "0.07: down, filled, 65% on Se, 34% on In", "0.29: down, filled, 44% on Co, 30% on Se, 26% on In", "1.16: down, filled, 53% on In, 40% on Se, 7% on Co"], "r²SCAN+rVV10 with spin–orbit coupling": ["0.04 (×2): filled", "0.06: filled", "0.09: filled", "0.18: filled", "0.30: filled", "0.40: filled", "1.12 (×2): filled"]}, "charge_correction_eV": 0.68, "nearest_atoms": ["In -0.77 0.72 1.47", "Co 0.77 -0.72 3.26", "Se -1.46 -1.05 3.57", "Se 3.05 -0.91 3.26", "In 0.29 0.53 -1.14", "Se 0.20 2.94 2.73", "In -3.57 0.88 1.21", "In 2.51 -2.97 1.68", "In -1.55 -2.92 1.74", "Se 0.48 -4.27 2.80", "In -1.74 4.18 1.44", "In 2.29 3.98 1.49", "Se -3.81 3.10 2.66", "In 4.45 0.53 1.59"], "next_states_found": [{"higher_by_eV": {"HSE06": 0.04}, "net_spin_μB": 2, "structure": "One In lies 0.28 Å inwards and 1.28 Å sideways from a site of In, with 1 Co at 2.60 Å, 2 Se at 2.75 and 2.96 Å and 2 In at 2.80 Å. From it, that site's other neighbours are 1 Se at 4.27 Å. One Co lies 1.77 Å outwards and 0.29 Å sideways from a site of In, with 3 Se at 2.40 (×2) and 2.49 Å and 1 In at 2.60 Å. Of the host's atoms, these have drawn apart: In–Se from 2.65 to 3.77 Å. The sheet bends by 0.2 Å across the cell."}, {"higher_by_eV": {"HSE06": 0.6}, "net_spin_μB": 4, "structure": "One Co lies 0.44 Å beyond the sheet's outer plane of atoms, in a hollow, with 2 Se at 2.36 and 2.38 Å and 1 In at 2.60 Å. Of the host's atoms, these have drawn together: In–In from 4.04 to 3.22 Å. Of the host's atoms, these have drawn apart: In–Se from 2.65 to 3.52 Å and In–Se from 2.65 to 3.88 Å. The sheet bends by 0.2 Å across the cell."}]}], "lowest_neutral_shapes_of_the_search": [{"method": "r²SCAN+rVV10, roughly, in the small cell", "above_the_lowest_eV": 0.0, "net_spin_μB": 1, "structure": "One Co lies 2.60 Å from the sheet's middle plane, in a hollow, with 3 Se at 2.30, 2.40 and 2.52 Å and 3 In at 2.49, 2.62 and 2.83 Å."}, {"method": "r²SCAN+rVV10, roughly, in the small cell", "above_the_lowest_eV": 0.54, "net_spin_μB": 3, "structure": "One Co lies 0.22 Å beyond the sheet's outer plane of atoms, in a hollow, with 3 Se at 2.35, 2.43 and 2.55 Å and 3 In at 2.62, 2.77 and 3.12 Å. Of the host's atoms, these have drawn apart: In–Se from 2.64 to 3.38 Å."}, {"method": "r²SCAN+rVV10, roughly, in the small cell", "above_the_lowest_eV": 0.57, "net_spin_μB": 3, "structure": "One Co lies 0.26 Å beyond the sheet's outer plane of atoms, in a hollow, with 3 Se at 2.35 and 2.41 (×2) Å and 3 In at 2.70 (×2) and 3.02 Å."}, {"method": "r²SCAN+rVV10, roughly, in the small cell", "above_the_lowest_eV": 0.83, "net_spin_μB": 3, "structure": "One Co lies 0.97 Å beyond the sheet's outer plane of atoms, in line with a site of In along the normal, with 3 Se at 2.40 (×2) and 2.44 Å and 1 In at 2.51 Å."}], "run_times": ["r²SCAN+rVV10 single point in our DFT code (36 atoms): 12 s on 4 vCPUs (AMD EPYC).", "r²SCAN+rVV10 rough relaxations of the search, up to eight in turn, in our DFT code, 21 runs (37 atoms): 79 to 5,882 s each on 4 vCPUs (AMD EPYC, AMD EPYC 9755, Intel Xeon).", "relaxations with a learned potential, and not DFT (37 atoms): 11 s on one shared H100.", "r²SCAN+rVV10 single point in our DFT code, 2 runs (144 atoms): 93 to 102 s each on 16 vCPUs (AMD EPYC).", "r²SCAN+rVV10 relaxation in our DFT code, in which at least one calculation stopped for want of memory, 20 runs (145 atoms): 225 to 777 s each on 16 vCPUs (AMD EPYC 9755, Intel Xeon 6975P-C, Intel Xeon Platinum 8488C).", "r²SCAN+rVV10 relaxation in our DFT code, 20 runs (145 atoms): 23 to 77 s each on one H100.", "HSE06 single point in our DFT code (144 atoms): 15 s on one H200.", "HSE06 relaxation in our DFT code, 22 runs (145 atoms): 24 to 161 s each on one H100.", "r²SCAN+rVV10 relaxation in our DFT code (145 atoms): 649 s on 16 vCPUs (AMD EPYC 9755).", "HSE06 search for a lower electronic state in our DFT code, 7 runs (145 atoms): 84 to 167 s each on one H100.", "r²SCAN+rVV10 search for a lower electronic state in our DFT code, in which at least one calculation stopped for want of memory, 6 runs (145 atoms): 217 to 651 s each on 16 vCPUs (AMD EPYC 9755, Intel Xeon 6975P-C).", "r²SCAN+rVV10 search for a lower electronic state in our DFT code, 6 runs (145 atoms): 35 to 65 s each on one H100.", "screened hybrid single point in our DFT code (144 atoms): 60 s on one H200.", "screened hybrid single point with a search for a lower electronic state in our DFT code, 4 runs (145 atoms): 291 to 472 s each on one H100.", "rev-vdW-DF2 single point in our DFT code (144 atoms): 48 s on 16 vCPUs (AMD EPYC).", "rev-vdW-DF2 relaxation with a search for a lower electronic state in our DFT code, 4 runs (145 atoms): 708 to 978 s each on 16 vCPUs (AMD EPYC 9755, Intel Xeon 6975P-C).", "r²SCAN+rVV10 spin–orbit single point in our DFT code (144 atoms): 19 s on one H200.", "r²SCAN+rVV10 spin–orbit single point with a search for a lower electronic state in our DFT code, 4 runs (145 atoms): 93 to 162 s each on one H100.", "r²SCAN+rVV10 single point in our DFT code, in which at least one calculation stopped for want of memory, 4 runs (145 atoms): 263 to 756 s each on 16 vCPUs (AMD EPYC 9755).", "r²SCAN+rVV10 single point in our DFT code, 4 runs (145 atoms): 16 to 24 s each on one H100."]}